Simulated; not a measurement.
{"formula": "CuAlTe2", "space_group": "I-42d", "property": "the gap's shift by zero-point motion and by warming, and its slope", "method": {"name": "the gap with temperature, starting from the crystal as relaxed in r²SCAN+rVV10", "program": "VASP 6.6.1; our DFT code; the learned potential PET-OMAD; the learned potential PET-MAD", "settings": {"functional": "r2SCAN"}, "run_in": "r²SCAN", "by_quantity": ["band gap: r²SCAN+rVV10's gap plus its shift to 300 K, by r²SCAN's harmonic phonons, and in part a learned potential's expansion of a structure that it relaxed and DFT didn't", "slope of the gap with temperature, zero-point shift of the gap: r²SCAN's harmonic phonons, and in part a learned potential's expansion of a structure that it relaxed and DFT didn't"], "in_general": "Second-order perturbation theory (Allen, Heine and Cardona, non-adiabatic) shifts the ground state's band edges by PBEsol's or r²SCAN's harmonic phonons, corrected for long polar waves. Thermal expansion comes from a learned potential, which relaxes the crystal itself, and its effect from the ground state's method. Anharmonicity, spin–orbit coupling and excitons are omitted. PBE's zero-point shifts mostly lie within 25% of measured ones (Miglio and others, 2020), and slopes are usually too gentle. A run that names no functional takes r²SCAN where the tool allows that for the crystal, and otherwise PBEsol. In our tests on 15 crystals, r²SCAN's zero-point shifts were 40% over measured ones at the median. PBEsol's shifts are ABINIT's or Quantum ESPRESSO 7.5's, with our own pseudopotentials. r²SCAN's are VASP's, from displaced supercells. Our scripts join the sums and work out α, the expansion, supercells' force constants and, outside ABINIT, the longest waves."}, "values": {"zero-point_shift_of_the_gap_with_r²SCAN's_phonons_in_meV": -69, "shift_of_the_gap_at_300_K_from_the_static_crystal's_with_r²SCAN's_phonons_in_meV": -170, "change_of_the_gap_with_temperature_near_300_K_with_r²SCAN's_phonons_in_meV/K": -0.476, "change_of_the_gap_with_temperature_near_300_K_at_a_fixed_lattice_with_r²SCAN's_phonons_in_meV/K": -0.337, "zero-point_shift_of_the_gap_at_a_fixed_lattice_with_r²SCAN's_phonons_in_meV": -42, "shift_of_the_gap_at_300_K_at_a_fixed_lattice_with_r²SCAN's_phonons_in_meV": -119, "band_gap_at_300_K_with_r²SCAN's_phonons_in_eV": 1.53, "Fröhlich_coupling_α_of_the_more_strongly_coupled_carrier_with_r²SCAN's_phonons": 0.2}, "structure": {"cell": {"a": 6.014, "c": 11.955}, "sites": [["Cu", "4a", 0, 0, 0], ["Al", "4b", 0, 0, 0.5], ["Te", "8d", 0.2408, 0.25, 0.125]], "relaxed_in": "r²SCAN+rVV10", "starting_structure": "a calculated one from the Materials Project"}, "notes_on_the_results": {"notes": ["The gap with temperature, by the non-adiabatic theory of Allen, Heine and Cardona in VASP, with r²SCAN's electrons and harmonic phonons in the ground state's own cell. Between the ground state's band edges this calculation has a gap of 1.74 eV.", "At a fixed lattice, zero-point motion moves the valence edge (at Γ) by +11 meV and the conduction edge (at Γ) by −31, and so the gap by −42. At 300 K these are +10, −109 and −119 meV.", "For comparison, the long-range field of polar phonons alone would bind a hole by 9 meV (α = 0.24, with ⟨√m⟩² = 0.5 electron masses), and an electron by 5 meV (α = 0.14, with ⟨√m⟩² = 0.17 electron masses). That is Fröhlich's αħω, with ε∞ = 8.6, ε₀ = 10.1 and a mean polar phonon of 36 meV. The Born charges and ε∞ are by perturbation theory in our DFT code, with r²SCAN.", "The phonons' mean energy is 20 meV. The atoms' root mean square displacements along one axis at 0 and 300 K are, in pm: Al 5.4 and 10.4; Cu 5.2 and 12.8; Te 3.9 and 9.9.", "The thermal expansion is by the quasi-harmonic approximation to first order, in the learned potential PET-OMAD, on a structure that the potential relaxed and DFT didn't. Put on the ground state's own cell, it changes the volume by +0.44% at 0 K and +0.84% at 300 K, by which temperature it has changed a by +0.35% and c by +0.14%. In r²SCAN+rVV10 that moves the gap by −27 and −52 meV, with a slope of −0.139 meV/K near 300 K. A second learned potential, PET-MAD, gives its own expansion, likewise of a structure that it relaxed, by which the gap in r²SCAN+rVV10 moves by −24 and −47 meV, with a slope of −0.126 meV/K. Such potentials' expansions are typically 10 to 20% off measurement, and they often err on which axis expands more.", "In all, the gap lies −69 meV from the static crystal's at 0 K, and −170 meV at 300 K. Near 300 K it changes by −0.476 meV/K: −0.337 by vibrations and −0.139 by expansion. With r²SCAN+rVV10's static gap of 1.70 eV, that leaves 1.53 eV at 300 K.", "The phonons were calculated in one supercell, of 64 atoms and with one wave vector for its electrons, and interpolated to a mesh of 16×16×16, with a correction for longer polar waves. Halving that mesh moves the shifts at 0 and 300 K by 4 and 1 meV, and the slope by 0.01 meV/K. Another valley lies close to the conduction edge, and may shift differently. The interpolation has the atoms' dipoles but not their quadrupoles, which overstates the piezoelectric coupling to sound, and can steepen the gap's fall by a few hundredths of a meV/K. Spin–orbit coupling is left out, which with Te can change an edge and its shift."], "on_the_method": {"caveats": ["A second learned potential, PET-MAD, gives its own expansion, likewise of a structure that it relaxed, by which the gap in r²SCAN+rVV10 moves by −24 and −47 meV, with a slope of −0.126 meV/K. Such potentials' expansions are typically 10 to 20% off measurement, and they often err on which axis expands more."]}}, "run_times": {"this_calculation": ["Our DFT code, r²SCAN single point (8 atoms, 75 k-points): 10 s on 4 vCPUs (AMD EPYC).", "Our DFT code, r²SCAN DFPT permittivity and Born charges with their ground state (8 atoms, 75 k-points, 7×7×7 k-mesh for the density and further k-points of its own for the field's response): 2.1 min on 4 vCPUs (AMD EPYC).", "The learned potential PET-OMAD, relaxation, and quasi-harmonic phonons in supercells (8-atom unit cell): 82 s on 4 vCPUs (Intel Xeon).", "Our DFT code, r²SCAN+rVV10 single point, 7 runs (8 atoms, 200 k-points): 10 s each on 4 vCPUs (AMD EPYC), summing to 70 s.", "Our DFT code, r²SCAN+rVV10 single point with band energies, 10 runs (8 atoms, 75 k-points): from 7 s (bands at 4 k-points) to 16 s (bands at 40 k-points) on 4 vCPUs (AMD EPYC), summing to 1.9 min.", "The learned potential PET-MAD, relaxation, and quasi-harmonic phonons in supercells (8-atom unit cell): 2.2 min on 4 vCPUs (Intel Xeon)."]}}